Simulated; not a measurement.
{"title": "Infrared bands before and after a step. NH₃(g) → NH₂* + H*, at the two atoms of one dimer (bare Si and bare Si) on Si(001)-2×1", "sort": "dissociative adsorption", "process": "epitaxy on Si from the vapour, or its doping, pretreatment or contamination", "equation": "NH₃(g) → NH₂* + H*", "surface": "Si(001)-2×1: rows of dimers, eight to a cell. It is clean. The site is the two atoms of one dimer (Si and Si), which are bare. In the equation, * marks a group on the surface.", "molecules": ["ammonia"], "series": [{"series": "dissociative adsorption, as the reaction changes (crystal: Si; face: (001)-2×1; cover of the other sites: none; at the two atoms of one dimer (bare Si and bare Si))", "what_changes": "the reaction", "here": "NH₃(g) → NH₂* + H*"}, {"series": "dissociative adsorption, as the crystal changes (reaction: NH₃(g) → NH₂* + H*; face: (001)-2×1; cover of the other sites: none; site: the two atoms of one dimer)", "what_changes": "the crystal", "here": "Si, at the two atoms of one dimer (bare Si and bare Si)"}, {"series": "dissociative adsorption, as the face changes (reaction: NH₃(g) → NH₂* + H*; crystal: Si; cover of the other sites: none)", "what_changes": "the face", "here": "(001)-2×1, at the two atoms of one dimer (bare Si and bare Si)"}, {"series": "dissociative adsorption, as the cover of the other sites changes (reaction: NH₃(g) → NH₂* + H*; crystal: Si; face: (001)-2×1; at the two atoms of one dimer (bare Si and bare Si))", "what_changes": "the cover of the other sites", "here": "none"}, {"series": "dissociative adsorption, as the site changes (reaction: NH₃(g) → NH₂* + H*; crystal: Si; face: (001)-2×1; cover of the other sites: none)", "what_changes": "the site", "here": "at the two atoms of one dimer (bare Si and bare Si)"}, {"series": "dissociative adsorption, as the site's atoms change (reaction: NH₃(g) → NH₂* + H*; crystal: Si; face: (001)-2×1; cover of the other sites: none; site: the two atoms of one dimer)", "what_changes": "the site's atoms", "here": "at the two atoms of one dimer (bare Si and bare Si)"}], "method": {"structures": "The slab has 7 atomic layers, and was built at the bulk's r²SCAN+rVV10 lattice constants. Its lowest two layers are held, as is the underside's ending of H. The top's reconstruction and cover were chosen, and weren't tested against others. A learned potential (or in a few steps a rule) proposed the step's product, and r²SCAN+rVV10 in our DFT code relaxed it and the surface before the step. Lower forms may exist. The periodic cell is 15.37 by 15.37 Å at 90°, with about 10 Å of vacuum along z. For this record each method relaxed all but the 64 held atoms again, in that same cell, by our quasi-Newton optimiser on VASP's forces, to 0.015 eV/Å unless a doubt says otherwise.", "dft": "Plane-wave PAW DFT in VASP 6.6.1, with a cutoff of 520 eV, the single k-point (0.25, 0.25), Gaussian smearing of 0.02 eV, a dipole correction, and no spin unless a note says so. A value is r²SCAN+rVV10's unless it names another method.", "vibrations": "Each method's force constants are from central differences of its forces, at ±0.03 Å, or ±0.015 Å for an H on C, N, O, F or another H. Only the atoms whose positions are listed move: the added and the reacting groups, some other groups whose bond to H the step stretches, shortens or turns, and some of the atoms that hold them. The others are held in place, and atoms that a translation of the slab relates share their constants.", "bands": "A band gathers nearby modes with one assignment, and gives their summed intensity and their mean wavenumber, weighted by the intensities of r²SCAN+rVV10's modes. Another method's modes, and those with every moving H replaced by D, are matched by overlap, and left out where that is poor. Modes under 300 cm⁻¹ aren't given, nor the slab's own, nor most that are dark because like groups move out of phase. A band's coupling is the kinetic energy that the held neighbours would have as free masses, as a share of its own. It's stated from 4%, where the band is less sure, and the band is left out from 8%, or from 30% for a ligand's own motion. Some that are given still lie among the slab's own phonons, and would mix with them.", "assignments": "Our code makes the assignments, by each bond's share of the potential energy and the bends' kinetic energies. Shares are rough for bends, and for bonds in a ring or a bridge, so a name with a share under half is unsure too. “On” lists a group's bonded neighbours, and a dash says nothing of a bond's order. Symmetric and antisymmetric compare a bridge's bonds to like atoms, and otherwise the like bonds of the atom that is named first. A force constant is the Cartesian one between the bond's two atoms, along the bond, and not a valence one.", "intensities": "An intensity is the usual double-harmonic one, per mole of cells, for only the named directions of the field. The normal one is from the slope of the whole cell's dipole, so it includes the slab's screening, and is that for a field in the vacuum. That slope is found from the forces in fields of ±0.1 V/Å. The in-plane one sums both directions, from PBEsol's Born charges by perturbation theory, with no dipole correction. These are rough on so few k-points, and what their sum misses zero by is taken off the slab's own heavy atoms. ", "anharmonicity": "“With anharmonicity” is an estimate for stretches of H, which takes each bond as a Morse oscillator whose exponent is from DFT's forces at ±0.06 Å, with one exponent for all of a carbon's H. It's rough for hydrogen-bonded groups."}, "known_errors": ["Against 31 measured bands of groups on semiconductors, r²SCAN+rVV10's wavenumbers (with anharmonicity for stretches of H, and otherwise harmonic) are a median 0.6% off, or 12 cm⁻¹, with 12 too high. 30 are within 6%, and the worst is 7% off. Of 23 differences of 20 cm⁻¹ or more between like bands, 23 have the right sign, and their median error is 30%. That passed our marks, which were a median of 2.5%, nine in ten within 6%, four signs in five, and differences to 50%.", "Intensities weren't checked on surfaces. In 21 measured bands of 8 small gases, r²SCAN+rVV10's are a median 18% off, and lie between 0.7 and 1.6 times the measured ones, which are themselves unsure by 10 to 20%.", "On 10 structures, letting one more shell of atoms move moved the bands above 1200 cm⁻¹ by a median of under 0.1% (at most 0.9%), and moved or split the lower ones by a median 0.7% (at most 7.4%). The former's intensities of over 10 km/mol changed by a median of under 1% (at most 87%).", "On 10 structures, a cutoff of 800 eV with finer grids (or on a metal a finer k-mesh and semicore shells) moved the bands above 1200 cm⁻¹ by a median 0.4% (at most 0.9%), and moved or split the lower ones by a median 0.2% (at most 2.1%). The former's intensities of over 10 km/mol changed by a median 3% (at most 25%).", "Wavenumbers are unscaled, and are for this one structure at rest, with its periodic images moving in phase. Overtones, Fermi resonances, line widths, temperature, other conformers and sites, and coupling to groups that are held are all left out."], "after_the_step": {"moving_atoms": "Si₂NH₃", "modes_given": "9 of 18", "bands": [{"assignment": "antisymmetric N–H stretch of NH₂ on Si", "at": "N145", "modes": 1, "harmonic_per_cm": {"r²SCAN+rVV10": 3615, "rev-vdW-DF2": 3501, "PBEsol": 3529}, "with_anharmonicity_per_cm": 3456, "harmonic_with_D_per_cm": 2667, "normal_intensity_km_per_mol": {"r²SCAN+rVV10": 0.0, "rev-vdW-DF2": 0.0, "PBEsol": 0.0}, "in_plane_intensity_km_per_mol": {"PBEsol": 86}, "bond_Å": {"r²SCAN+rVV10": 1.01, "rev-vdW-DF2": 1.02, "PBEsol": 1.02}, "force_constant_eV_per_Å2": 42.5}, {"assignment": "symmetric N–H stretch of NH₂ on Si", "at": "N145", "modes": 1, "harmonic_per_cm": {"r²SCAN+rVV10": 3517, "rev-vdW-DF2": 3407, "PBEsol": 3430}, "with_anharmonicity_per_cm": 3358, "harmonic_with_D_per_cm": 2542, "normal_intensity_km_per_mol": {"r²SCAN+rVV10": 7.8, "rev-vdW-DF2": 5.5, "PBEsol": 7.5}, "in_plane_intensity_km_per_mol": {"PBEsol": 8.5}, "bond_Å": {"r²SCAN+rVV10": 1.01, "rev-vdW-DF2": 1.02, "PBEsol": 1.02}, "force_constant_eV_per_Å2": 42.5}, {"assignment": "Si–H stretch of SiH on three Si", "at": "Si11", "modes": 1, "harmonic_per_cm": {"r²SCAN+rVV10": 2155, "rev-vdW-DF2": 2078, "PBEsol": 2092}, "with_anharmonicity_per_cm": 2074, "harmonic_with_D_per_cm": 1550, "normal_intensity_km_per_mol": {"r²SCAN+rVV10": 17, "rev-vdW-DF2": 17, "PBEsol": 14}, "in_plane_intensity_km_per_mol": {"PBEsol": 27}, "bond_Å": {"r²SCAN+rVV10": 1.493, "rev-vdW-DF2": 1.506, "PBEsol": 1.507}, "force_constant_eV_per_Å2": 16.1}, {"assignment": "scissor of NH₂ on Si", "at": "N145", "modes": 1, "harmonic_per_cm": {"r²SCAN+rVV10": 1554, "rev-vdW-DF2": 1513, "PBEsol": 1486}, "harmonic_with_D_per_cm": 1162, "normal_intensity_km_per_mol": {"r²SCAN+rVV10": 43, "rev-vdW-DF2": 39, "PBEsol": 43}, "in_plane_intensity_km_per_mol": {"PBEsol": 18}}, {"assignment": "Si–N stretch of NH₂ on Si", "at": "N145", "modes": 1, "harmonic_per_cm": {"r²SCAN+rVV10": 842, "rev-vdW-DF2": 810, "PBEsol": 824}, "harmonic_with_D_per_cm": 796, "normal_intensity_km_per_mol": {"r²SCAN+rVV10": 14, "rev-vdW-DF2": 12, "PBEsol": 12}, "in_plane_intensity_km_per_mol": {"PBEsol": 19}, "bond_Å": {"r²SCAN+rVV10": 1.719, "rev-vdW-DF2": 1.735, "PBEsol": 1.728}, "force_constant_eV_per_Å2": 22.6}, {"assignment": "rock of NH₂ on Si", "at": "N145", "modes": 1, "harmonic_per_cm": {"r²SCAN+rVV10": 812, "rev-vdW-DF2": 801, "PBEsol": 785}, "harmonic_with_D_per_cm": 630, "normal_intensity_km_per_mol": {"r²SCAN+rVV10": 0.0, "rev-vdW-DF2": 0.0, "PBEsol": 0.0}, "in_plane_intensity_km_per_mol": {"PBEsol": 260}}, {"assignment": "bend of SiH on three Si", "at": "Si11", "modes": 2, "harmonic_per_cm": {"r²SCAN+rVV10": 619, "rev-vdW-DF2": 591, "PBEsol": 584}, "range_per_cm": [595, 622], "harmonic_with_D_per_cm": 456, "normal_intensity_km_per_mol": {"r²SCAN+rVV10": 0.4, "rev-vdW-DF2": 0.5, "PBEsol": 0.3}, "in_plane_intensity_km_per_mol": {"PBEsol": 780}}, {"assignment": "wag of NH₂ on Si", "at": "N145", "modes": 1, "harmonic_per_cm": {"r²SCAN+rVV10": 366, "PBEsol": 374}, "normal_intensity_km_per_mol": {"r²SCAN+rVV10": 0.0, "PBEsol": 0.0}, "in_plane_intensity_km_per_mol": {"PBEsol": 110}}], "agreement": "rev-vdW-DF2's wavenumbers lie a mean 3.2% below r²SCAN+rVV10's, and it agrees on the order of 3 of 3 pairs of bands 20 to 200 cm⁻¹ apart. PBEsol's wavenumbers lie a mean 2.6% below r²SCAN+rVV10's, and it agrees on the order of 3 of 3 pairs of bands 20 to 200 cm⁻¹ apart.", "positions_Å": "Si11 8.50 7.69 13.75; Si12 10.93 7.69 13.74; N145 11.71 7.69 15.27; H146 7.92 7.69 15.12; H147 11.72 8.52 15.84; H148 11.72 6.85 15.84"}, "difference_spectrum": {"about": "r²SCAN+rVV10's harmonic spectrum of the moving groups alone, after the step less before, for a field along the normal, with Gaussian lines 20 cm⁻¹ wide at half height. These are its largest peaks above 950 cm⁻¹ that come from the bands given, each as the km/mol of one line of the same height. A band that only shifts makes a loss beside a gain, though one of the two can be too low or too weak to be listed. Gases aren't included. Nor are any groups that were held, whose intensities can change by as much or more, as an adsorbate screens or turns them.", "peaks": [{"per_cm": 3517, "gain": 7.8, "mostly": "symmetric N–H stretch of NH₂ on Si"}, {"per_cm": 2155, "gain": 17, "mostly": "Si–H stretch of SiH on three Si"}, {"per_cm": 1554, "gain": 43, "mostly": "scissor of NH₂ on Si"}]}, "notes": ["No bands were calculated before the step, where the reacting site has only bare atoms."], "run_times": ["r²SCAN+rVV10 relaxation in VASP, after a rough warm-up in PBEsol (148 atoms): 1,076 s on 32 vCPUs (AMD EPYC).", "r²SCAN+rVV10 force constants and dipole derivatives by finite differences in VASP, after a rough warm-up in PBEsol, 2 runs (148 atoms): 6,819 to 9,880 s each on 32 vCPUs (AMD EPYC, Intel Xeon).", "r²SCAN+rVV10 forces in two fields along the normal in VASP, after a rough warm-up in PBEsol (148 atoms): 748 s on 32 vCPUs (AMD EPYC).", "rev-vdW-DF2 relaxation in VASP, after a rough warm-up in PBEsol (148 atoms): 1,788 s on 16 vCPUs (Intel Xeon).", "rev-vdW-DF2 force constants and dipole derivatives by finite differences in VASP, after a rough warm-up in PBEsol (148 atoms): 10,904 s on 16 vCPUs (AMD EPYC).", "rev-vdW-DF2 forces in two fields along the normal in VASP, after a rough warm-up in PBEsol (148 atoms): 1,328 s on 16 vCPUs (AMD EPYC).", "PBEsol relaxation in VASP, after a rough warm-up in PBEsol (148 atoms): 766 s on 16 vCPUs (AMD EPYC).", "PBEsol force constants and dipole derivatives by finite differences in VASP, after a rough warm-up in PBEsol (148 atoms): 6,943 s on 16 vCPUs (AMD EPYC).", "PBEsol Born charges by perturbation theory in VASP, after a rough warm-up in PBEsol (148 atoms): 3,866 s on 16 vCPUs (AMD EPYC).", "PBEsol forces in two fields along the normal in VASP, after a rough warm-up in PBEsol (148 atoms): 749 s on 16 vCPUs (AMD EPYC)."]}